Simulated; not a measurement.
{"formula": "C16H12O", "space_group": "P-1", "property": "band gap under pressure", "method": {"name": "r²SCAN+rVV10, from cells of slightly less and more volume with the shape and atoms relaxed, at 0 K", "program": "dft", "known_error": "In our tests of r²SCAN on nine mostly stiff crystals without moments, the gap's dE/d ln V was on average 1.0 eV from the measured one and its dE/dP 7 meV per GPa, though a soft crystal's error per GPa can be many times that."}, "notes": ["Its molecules, chains or layers are only weakly bound to one another, so the modulus, and any slope per GPa, is rough.", "The remaining notes are on the crystal's structure and ground state.", "In a crystal of molecules, the gap in r²SCAN+rVV10 was typically 35 to 45% narrower than by G₀W₀ in our tests."], "structure": {"cell": {"a": 7.79, "b": 7.916, "c": 9.545, "alpha": 84.08, "beta": 68.08, "gamma": 75.7}, "sites": [["C", "2i", 0.0091, 0.2778, 0.1151], ["C", "2i", 0.0238, 0.2592, 0.3655], ["C", "2i", 0.0891, 0.3138, 0.2135], ["C", "2i", 0.1195, 0.2819, 0.4648], ["C", "2i", 0.1268, 0.8255, 0.5835], ["C", "2i", 0.1366, 0.8116, 0.834], ["C", "2i", 0.2059, 0.8611, 0.6826], ["C", "2i", 0.2468, 0.4078, 0.158], ["C", "2i", 0.2846, 0.3316, 0.4124], ["C", "2i", 0.2969, 0.672, 0.1833], ["C", "2i", 0.3018, 0.847, 0.1613], ["C", "2i", 0.3777, 0.3774, 0.2495], ["C", "2i", 0.4275, 0.5526, 0.2328], ["C", "2i", 0.4236, 0.2192, 0.7618], ["C", "2i", 0.4333, 0.3943, 0.7377], ["C", "2i", 0.4453, 0.8987, 0.1885], ["H", "2i", 0.0611, 0.319, -0.0023], ["H", "2i", 0.0559, 0.2507, 0.5837], ["H", "2i", 0.179, 0.8665, 0.4661], ["H", "2i", 0.1953, 0.8408, 0.9128], ["H", "2i", 0.1978, 0.9406, 0.126], ["H", "2i", 0.3219, 0.9279, 0.6406], ["H", "2i", 0.3312, 0.3786, 0.0391], ["H", "2i", 0.312, 0.1761, 0.7434], ["H", "2i", 0.358, 0.3415, 0.487], ["H", "2i", 0.3315, 0.4872, 0.6992], ["H", "2i", 0.4538, 0.0341, 0.1696], ["H", "2i", 0.5054, 0.2766, 0.1966], ["O", "2i", 0.1682, 0.5992, 0.1614]], "relaxed_in": "r²SCAN+rVV10", "starting_structure": "a measured one from the Crystallography Open Database"}, "values": {"gap_slope_with_pressure_meV_per_GPa": -96.7, "gap_slope_with_log_volume_eV": 1.09, "least_direct_gap_slope_with_log_volume_eV": 1.15, "hydrostatic_bulk_modulus_GPa": 11.2}, "ground_state": {"method": "r²SCAN+rVV10", "program": "dft", "energy_above_hull_meV_per_atom": 192, "band_gap_eV": 3.06, "magnetic_order": "none"}, "notes_on_the_results": {"notes": ["With 2% less and more volume (steps of 0.02 in ln V), and the shape and atoms relaxed, the pressure changes by +0.25 and −0.20 GPa, which is a bulk modulus of 11.2 GPa. Each 1% of volume changes a by 0.34%, b by 0.27% and c by 0.31%, and the angles too.", "The r²SCAN+rVV10 gap changes by −22 meV when squeezed and by +22 meV when stretched, so dE/d ln V is 1.09 eV and dE/dP is −96.7 meV per GPa.", "The least direct gap changes by −23 meV when squeezed and by +23 meV when stretched, so its dE/d ln V is 1.15 eV and its dE/dP is −102.6 meV per GPa."]}, "run_times": {"this_property": ["r²SCAN+rVV10 relaxation in a fixed cell, 11 runs (58 atoms, 80 k-points): from 29 s (4 steps) to 4.2 min (9 steps) on 16 vCPUs, summing to 17 min.", "r²SCAN+rVV10 single point with band energies, 3 runs (58 atoms, 3×3×3 k-mesh, bands at 59 k-points): 26 s each on 16 vCPUs (Intel Xeon), summing to 78 s.", "Together these used 4.8 vCPU-hours."]}}